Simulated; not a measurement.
{"film": "Ir", "face": "Ir(100)", "precursor": "Ir(MeCp)(chd)", "co_reactants": ["N2H4"], "abbreviations": {"MeCpH": "1-methylcyclopentadiene, C6H8", "MeCp": "methylcyclopentadienyl, C6H7", "chd": "1,3-cyclohexadiene, C6H8", "C6H6": "benzene, C6H6"}, "about": "A calculated cycle of thermal atomic layer deposition (ALD), in growth on one face of the film itself, so it says nothing of nucleation on another material. Its values are calculated, and use a measurement only where they say so. The precursor and the process may never have been tried, and volatility wasn't calculated. * marks an adsorbed species, (g) a gas and (s) a solid. Formulas show which atoms are joined, and no multiple bonds.", "caveat": "In rev-vdW-DF2's tests of this slab with Cl, CO and an adatom, a finer k-mesh than the energies' moved an energy of adsorption by up to 0.009 eV (0.5%), a wider cell (where the site was the same) by 0.02 eV (0.9%), and more held layers by 0.06 eV (3.3%), where the percentages are of those energies' mean size. This face is as it was cut. A real clean Ir(100) takes on a denser, nearly hexagonal top layer, which many adsorbates undo, and which wasn't calculated.", "series": ["Thermal ALD on Ir(100) with N2H4, in which the metal's precursor changes", "Thermal ALD on Ir(100) from Ir(MeCp)(chd), in which the co-reactant changes", "Thermal ALD from Ir(MeCp)(chd) and N2H4, in which the film or its face changes"], "conditions": "Ir(MeCp)(chd) at 10 Pa for 2 s, then N2H4 at 100 Pa for 10 s, each followed by 5 s in vacuum.", "method": {"slab": "The slab was cut from the crystal at rev-vdW-DF2's lattice (a = 3.859 Å), and is 7.7 Å thick, with its lowest 60% of atoms held. In rev-vdW-DF2 its surface energy is 22% above that of the lowest face that was tried, (111).", "dft": "Plane-wave PAW DFT in our DFT code. Each adsorbed fragment and each step was calculated alone on a slab about 11 to 14 Å wide. Learned potentials proposed poses and paths, and rev-vdW-DF2 gave the structures and the adsorbates' harmonic vibrations. r²SCAN+rVV10, optB88-vdW and RPBE are single points on those. optB88-vdW is close kin to rev-vdW-DF2, so their agreement shows little. RPBE has no dispersion, and can leave a molecule unbound on those structures, which acts as a false barrier to its landing, so its kinetics means little for bulky precursors.", "network": "The steps were listed by rule: the loss of each ligand, the scissions of small fragments, chosen transfers of H and of ligands, and the ways to volatile products. A step outside that list may be faster. A metal complex or silane that any of our cycles doses is taken only in the pose in which it lands, even where a step makes it on the face. Some have a form that is lower by 0.2 to about 2 eV, so such a step can be far too slow. A larger ligand breaks down only by the one or two routes that a rough search with the learned potential PET-MAD found easiest, and takes H in one order. That choice matters: for one Ru precursor, adding other cycles' carbon fragments cut the growth 7 to 600 times, and the precursor's own deposition thousands of times.", "rates": "Harmonic transition-state theory, on the adsorbates' own modes less a saddle's lowest, with those under 50 cm⁻¹ raised to that, and ideal gases with their full entropy. There's no tunnelling, and equivalent paths count once. Diffusion and a molecule's landing in its adsorbed state are assumed to have no barrier. An atom joins or leaves a solid, with no barrier, as a bare adatom. On a flat face a lone one usually lies well above the solid, so the last ligand may leave more easily at a real step or island. A metal atom can also do so with one of the face's O, as at a kink, and in a further run with one halogen. Either can give etching, which may or may not be real. Where DFT's layers of a compound film's own elements, or of Al or Zn, gather into islands, atoms also pass straight between those and the solids, which can speed etching as well as growth, though a step's values are a lone adatom's. Other atoms first have to leave theirs.", "simulation": "Our own mean-field rate equations, with 15 sites a nm² and nothing fitted to measurements, ran from the clean face for up to 100 cycles. Residues can go on building up for thousands, so even a growth that isn't marked as still changing may later fall, or stop. By-products never return, one with a metal, Si or B but no C or H leaves no faster than its vapour pressure in that functional allows (where it isn't also a reactant, and the calculated solids and 100 Pa of O2 can make it up; RPBE's is often many powers of ten above the others', and can give false etching), and the face keeps its structure. In a cycle, residues stay on top and block the face, and a solid that their chemical potentials favour is only noted. The precursor was also run by itself, on the steps that all its cycles on this face share, and once more with its metal's carbides, nitrides, oxides and phosphides free to grow and one atomic layer of the film within reach. Any carbon of its own can also become graphite, with no barrier, in a third such run, and in no other. In those three its own O, and its N except on a nitride, are crowded as its other fragments are. No other solid has a surface of its own, so the model can miss the growth of an oxide that ends a real window. The cycles ended sooner only where they repeated exactly, or were very slow to integrate. Any others are marked as still changing if their deposit varied by over 5% plus 0.005 atoms a nm² in the last 30, unless they swing. A swing's mean can depend on the time steps. Bare foreign adatoms that are under 1e-20 a site name no solid, unless the face also holds islands of them, or bare carbon chains.", "crowding": "A fragment's binding weakens as in DFT's layers of it, or of one with the same two or more atoms other than H, and steeply beyond the densest, which a small cell can make too sharp for a large ligand. Any other, and NH3, is raised by the layer's spreading pressure times its van der Waals footprint, and if it's volatile by at most its binding. Any attraction in DFT's layers is left out, unless single atoms gather into islands. A gas with a calculated vapour pressure counts as volatile above 1e-4 Pa, a sharp switch that can itself start or stop the growth. Only this cycle's own layers lend their curves, so another cycle on this face may crowd the same fragment differently. A molecule that may lie on top of the layer takes almost no room, so one that evaporates slowly can pile up past a layer. A metal complex's saddle is raised as its reactants are, and any other by the mean of its two sides. There are no hydrogen bonds between unlike species, so NH3 and H2O are hindered too much. In 5678 of our rev-vdW-DF2 calculations of a fragment or a saddle in a layer of another, made after this rule was chosen, the mean rise was 0.52 eV, and 0.80 eV by this rule, whose mean error was 0.50 eV (77% of the rises' mean size). 40% of those layers were of O, CO, Cl or F, and 75% on pure metals. A full layer can jam, since a step's products need their whole size in it, which can give a false lack of growth. Growth can be very sensitive to those sizes: making one residue 7% smaller cut one cycle's a hundredfold, and giving fragments that differ only in H their own sizes, in place of one, moved some onsets by over 200 K, in several functionals alike. The model also assumes that H crowds only H, that bare metal atoms crowd only each other, that a co-reactant's own O, N, halogen, Si, B, Al or Zn species crowd only each other (but for O beside a halide or oxide precursor), and that all the rest crowd each other. In DFT's layers those groups do crowd each other. The assumption stands in for a real layer's defects and for reactions on top of it, so the groups' amounts can add up to more than a real face holds. One further run has a single group. Where a layer was calculated in two cells, and its lone fragment binds more strongly in the wider one than in the narrower, that gain is left out, as is any smaller repulsion."}, "checks_against_measurements": ["This model missed our pass mark against published processes (70% of each outcome right, and temperatures within 50 K, better than guessing their median and 75% in order). So did an earlier version, whose cases guided its changes. It ran at its own doses, on flat faces, and is fitted to no case, but wasn't built blind to any. Growth counted, self-limited or not, at any temperature that the paper tried, unless one foreign solid stayed favoured. The figures are rev-vdW-DF2's. Its new cases are too few for a pass. Of 6 processes that grew the metal, it grew it in 3, but all of those are just old cases with one more dose. In 6 that grew an oxide or a nitride, it grew no metal, but nothing else either. For 7 precursors, its temperatures of decomposition were a mean 219 K from the published ones (42% of the absolute temperature; +162 K with its sign), or 120 K (23%; +40 K) if their carbon can become graphite, against 85 K for guessing their median. Many of the published ones are only upper bounds, and one is disputed. On the old cases, which are no test of the changes, it grew the metal in 19 of the 24 that did (RPBE in 4, and rev-vdW-DF2 in 2 if every adsorbate crowds every other), and wrongly in 3 of the 11 that didn't. It was off by 78 K (16%; +58 K) in 18 lowest reported temperatures of growth, against 47 K for guessing, and by 267 K (50%; +255 K) in 8 of decomposition, or 126 K (24%; +37 K) with graphite, against 86 K. Temperatures outside 50 to 650 °C count as those ends, and without graphite 9 of the 15 precursors didn't decompose below 650 °C. Most of the processes that grew the metal burn the ligands of Ru, Rh or Ir, and none confirms the model's growth from a chloride, or of a silicide or an aluminide.", "The model also missed our pass mark on published processes for Co, Cu, Ni, Pt, W and four nitrides, with no silicide or aluminide among them. They were listed beforehand, but the model was then changed after runs on closely related cycles, and a few weren't calculated. In rev-vdW-DF2 it grew the metal in 13 of 15 that did (7 if every adsorbate crowds every other, and 4 in RPBE), though two of those were only a Cu precursor's own decomposition. The count stayed at 13 until more of nitrogen's steps were added, which made it 14, but that came after these results had been seen, so the gain is no test. It grew the metal in just 2 of 12 more that had been set aside as poorer tests. It grew a conducting nitride in 2 of 10 that did, and only from 450 °C. Of 28 that gave an oxide, another nitride or nothing, it wrongly grew the conductor in 11 (4 with that crowding), and nothing in 14. With O₂ or O₃ as the only co-reactant, all 12 processes of Co, Cu, Ni and W really gave oxides, but it gave the metal in 7. It was off by a mean 122 K (23% of the absolute temperature; +89 K with its sign) in 11 lowest reported temperatures of growth, most of all on the nitrides, against 79 K for guessing their median. In 11 temperatures of decomposition, many only bounds and none on Cu or Ni, it was off by 264 K (51%; +264 K), or 135 K (26%; +84 K) with graphite, against 66 K. Those figures count as 650 °C the 2 that didn't grow below that, and the 7 that didn't decompose (1 with graphite).", "Against the tabulated enthalpies of 26 whole reactions of 12 precursors (halides, carbonyls and RuO₄), for each molecule of precursor, the mean absolute error was 1.57 eV (47% of the mean size) in rev-vdW-DF2, 1.59 (47%) in r²SCAN+rVV10, 1.94 (57%) in optB88-vdW and 1.76 (52%) in RPBE. Every one was too far uphill in every method, so the methods' spread doesn't show this error. VASP repeated three of them in all but RPBE, and was a further 0.05 to 0.36 eV uphill (2% to 13% of the error). In rev-vdW-DF2, 93 differences between them of over 0.3 eV (5.1 on average) were 15% off, and 95% had the right sign. So rev-vdW-DF2 missed our pass mark (0.5 eV and 15%). For 3 that burn two precursors' ligands, the mean absolute error was 5.53 eV (8.9% of the mean size) in rev-vdW-DF2, 4.46 (7.1%) in r²SCAN+rVV10, 5.67 (9.1%) in optB88-vdW and 4.88 (7.8%) in RPBE. So rev-vdW-DF2 missed our pass mark (the same).", "Against 15 barriers of small molecules on Ru, Rh, Ir and NiAl, derived from measurements (three are those of functionals that match molecular beams, one of them RPBE), the mean absolute error was 0.41 eV (46% of the mean size) in rev-vdW-DF2, 0.50 (55%) in r²SCAN+rVV10, 0.35 (39%) in optB88-vdW and 0.16 (18%) in RPBE. On average rev-vdW-DF2 put the 7 from the gas 0.56 eV (77%) too low, the 5 splittings on the surface 0.29 eV (31%) too low and the 3 recombinations 0.28 eV (22%) too high. In rev-vdW-DF2, 29 differences between them of over 0.2 eV (0.87 on average) were 58% off, and 86% had the right sign. So rev-vdW-DF2 missed our pass mark (0.2 eV and 25%, with differences under 50% off and 85% right in sign). RPBE met it. Trends between faces are barely tested. No measured case had a halogen, a precursor or a large ligand, or was on Mo or a silicide.", "Against 9 binding energies of H, O and small molecules on Ru, Rh and Ir, derived from measurements, the mean absolute error was 0.33 eV (29% of the mean size) in rev-vdW-DF2, 0.49 (43%) in r²SCAN+rVV10, 0.33 (29%) in optB88-vdW and 0.29 (25%) in RPBE. In rev-vdW-DF2, all of them were too strong. RPBE's error is mostly that of NH₃ and two alkanes, which it binds too weakly or not at all. In rev-vdW-DF2, 7 differences between them of over 0.2 eV (0.61 on average) were 25% off, and 100% had the right sign. So rev-vdW-DF2 missed our pass mark (0.2 eV and 25%, with differences under 50% off and 85% right in sign). Trends between faces are barely tested. No measured case had a halogen, a precursor or a large ligand, or was on Mo or a compound."], "this_network": {"fragments": 84, "steps": {"with a saddle": 107, "with an estimated top": 2, "dropped, since a fragment of theirs falls apart by itself": 1, "left out for want of a value": 2}, "layers": 13, "left_out": ["Ir(MeCp)(chd)* → Ir(MeCp)* + chd*", "C2H5* → CH3* + CH2*"]}, "how_steps_are_given": "Each functional's list is the reaction energy and the barrier (electronic, in eV), and log10 of the rate constant per second at 200, 300 and 400 °C. All are for the bare face, and count from reactants that lie apart, so crowding changes them. A rate is the constant times each reactant's coverage, and a landing's is for one site at its dose's pressure. The bonds and the prefactor are rev-vdW-DF2's, and the prefactor goes with the electronic barrier at 300 °C. The lists of fastest steps rank only scissions, chosen transfers and desorption, and not additions or most other reverse steps, which may be faster.", "cycle": {"simulation": "rev-vdW-DF2's at 375 °C", "outcome": "self-limited growth", "its last cycle's balance for each Ir atom, to two figures, without traces but with side reactions, which an endless supply of gas can make huge": "Ir(MeCp)(chd)(g) + 9.3e+06 N2H4(g) → Ir(s) + 0.99 C6H6(g) + 0.4 C2H4(g) + 3.4 HCN(g) + 8e+06 H2(g) + 5.8e+06 N2(g) + 1.6 CH4(g) + 7.1e+06 NH3(g)", "route": "One closed route along that cycle's net flows, for one unit of Ir. Others run beside it, so its net reaction needn't be the balance.", "net": {"reaction": "Ir(MeCp)(chd)(g) + 9/4 N2H4(g) → Ir(s) + C6H6(g) + 9/2 HCN(g) + 15/4 H2(g) + 3/2 CH4(g)", "electronic energy, and free energy at 200, 300 and 400 °C with each gas at 1 bar, in eV": {"rev-vdW-DF2": [2.97, -3.48, -4.56, -5.65], "r²SCAN+rVV10": [3.6, -2.85, -3.93, -5.02], "optB88-vdW": [2.39, -4.06, -5.14, -6.23], "RPBE": [1.85, -4.6, -5.68, -6.77]}, "agreement": "The functionals agree on the sign at 300 °C, where they differ by up to 1.75 eV, or 36% of its mean size.", "by_other_methods": {"about": "Enthalpy at 298 K, partly from measurement. The gases and the solid's free atoms are in each method, in Gaussians, with rev-vdW-DF2's vibrations. The atoms condense by their elements' measured enthalpies of sublimation (CRC Handbook, 2000), and a compound forms from its elements in rev-vdW-DF2. It has no spin–orbit coupling, whose lowering of a heavy atom would put deposition further downhill. No rate or simulation uses it. Against the tabulated enthalpies of 12 reductions of gaseous halides and oxides by H₂, the mean absolute error was 0.46 eV (20% of the mean size) in ωB97M-V, 0.55 (23%) in ωB97M(2) and 0.35 (15%) in CCSD(T). So ωB97M-V missed our pass mark (0.5 eV and 15%). On the 26 reactions by which the slabs' methods were checked, the mean absolute error was 0.72 eV (21% of the mean size) in ωB97M-V, 0.85 (25%) in ωB97M(2) and 0.32 (9.4%) in CCSD(T). On the 3 that burn ligands, the mean absolute error was 1.68 eV (2.7% of the mean size) in ωB97M-V, 1.68 (2.7%) in ωB97M(2) and 0.32 (2.1%) in CCSD(T) (on the 1 that gave a value). No scored case had Rh or Ir.", "enthalpy_at_25_°C_eV": {"CCSD(T)": 1.47, "ωB97M-V": 1.89, "ωB97M(2)": 2.27}}}, "doses": [{"dose": "Ir(MeCp)(chd)", "sum": "Ir(MeCp)(chd)(g) → Ir(s) + C6H6(g) + 3/2 CCHCC* + 15/4 H2(g)", "steps": [{"step": "Ir(MeCp)(chd)(g) → Ir(MeCp)(chd)*", "rev-vdW-DF2": [-4.62, 0.0, 3.6, 3.6, 3.6], "r²SCAN+rVV10": [-5.21, 0.0, 3.6, 3.6, 3.6], "optB88-vdW": [-4.53, 0.0, 3.6, 3.6, 3.6], "RPBE": [-1.92, 0.0, 3.6, 3.6, 3.6]}, {"step": "Ir(MeCp)(chd)* → Ir(cyclo[CH2CHCHCHCHCH])(MeCp)* + H*", "note": "Its top is the highest of several saddles.", "rev-vdW-DF2": [-1.23, 0.22, 11.9, 12.0, 12.0], "r²SCAN+rVV10": [-1.51, 0.04, 13.0, 13.1, 13.1], "optB88-vdW": [-1.07, 0.42, 9.8, 10.2, 10.5], "RPBE": [-0.51, 0.82, 5.6, 6.7, 7.5], "bonds_at_the_saddle": "C–H 1.34 Å", "log10_prefactor": 13.9}, {"step": "Ir(cyclo[CH2CHCHCHCHCH])(MeCp)* → Ir(MeCp)* + cyclo[CH2CHCHCHCHCH]*", "rev-vdW-DF2": [-0.87, 0.41, 8.2, 9.0, 9.6], "r²SCAN+rVV10": [-0.87, 0.44, 7.9, 8.7, 9.3], "optB88-vdW": [-1.0, 0.37, 8.6, 9.3, 9.8], "RPBE": [-1.75, 0.37, 8.6, 9.3, 9.8], "bonds_at_the_saddle": "Ir–C 3.31 Å", "log10_prefactor": 12.6}, {"step": "Ir(MeCp)* → Ir(cyclo[C(CH2)CHCHCHCH])* + H*", "rev-vdW-DF2": [-0.53, 0.58, 6.7, 7.5, 8.0], "r²SCAN+rVV10": [-0.66, 0.55, 7.0, 7.7, 8.2], "optB88-vdW": [-0.38, 0.75, 4.9, 6.0, 6.8], "RPBE": [0.29, 1.29, -0.9, 1.2, 2.7], "bonds_at_the_saddle": "C–H 1.41 Å", "log10_prefactor": 12.6}, {"step": "Ir(cyclo[C(CH2)CHCHCHCH])* → Ir* + cyclo[C(CH2)CHCHCHCH]*", "rev-vdW-DF2": [0.02, 1.48, -2.6, 0.2, 2.2], "r²SCAN+rVV10": [0.04, 1.49, -2.7, 0.1, 2.1], "optB88-vdW": [-0.03, 1.45, -2.2, 0.5, 2.4], "RPBE": [0.0, 1.56, -3.5, -0.5, 1.5], "bonds_at_the_saddle": "Ir–C 2.76 Å", "log10_prefactor": 13.2}, {"step": "cyclo[CH2CHCHCHCHCH]* → C6H6* + H*", "rev-vdW-DF2": [-0.67, 0.59, 7.9, 8.9, 9.6], "r²SCAN+rVV10": [-0.79, 0.56, 8.3, 9.2, 9.8], "optB88-vdW": [-0.61, 0.67, 7.1, 8.2, 9.0], "RPBE": [-0.57, 0.66, 7.2, 8.3, 9.0], "bonds_at_the_saddle": "C–H 1.33 Å", "log10_prefactor": 14.1}, {"step": "cyclo[C(CH2)CHCHCHCH]* → cyclo[C(CH)CHCHCHCH]* + H*", "rev-vdW-DF2": [0.1, 0.78, 6.2, 7.4, 8.2], "r²SCAN+rVV10": [0.04, 0.77, 6.3, 7.4, 8.3], "optB88-vdW": [0.23, 0.91, 4.8, 6.2, 7.2], "RPBE": [0.24, 0.91, 4.8, 6.2, 7.2], "bonds_at_the_saddle": "C–H 1.53 Å", "log10_prefactor": 14.2}, {"step": "C6H6* → C6H6(g)", "rev-vdW-DF2": [3.11, 3.11, -15.5, -9.8, -5.8], "r²SCAN+rVV10": [3.58, 3.58, -20.5, -13.9, -9.3], "optB88-vdW": [2.9, 2.9, -13.3, -8.0, -4.3], "RPBE": [1.42, 1.42, 2.5, 5.0, 6.8], "log10_prefactor": 17.5}, {"step": "cyclo[C(CH)CHCHCHCH]* → CHCHCHCHCCH*", "rev-vdW-DF2": [-0.37, 0.8, 5.0, 6.4, 7.4], "r²SCAN+rVV10": [-0.49, 0.8, 5.0, 6.5, 7.5], "optB88-vdW": [-0.37, 0.82, 4.7, 6.2, 7.3], "RPBE": [-0.37, 0.81, 4.9, 6.3, 7.4], "bonds_at_the_saddle": "C–C 1.97 Å", "log10_prefactor": 13.5}, {"step": "CHCHCHCHCCH* → CHCHCCHCCH* + H*", "rev-vdW-DF2": [-0.09, 0.67, 7.7, 8.7, 9.4], "r²SCAN+rVV10": [-0.19, 0.64, 8.1, 9.0, 9.7], "optB88-vdW": [-0.01, 0.78, 6.6, 7.8, 8.7], "RPBE": [-0.01, 0.75, 6.9, 8.0, 8.8], "bonds_at_the_saddle": "C–H 1.39 Å", "log10_prefactor": 14.6}, {"step": "CHCHCCHCCH* → CHCHCCHCC* + H*", "rev-vdW-DF2": [0.18, 0.94, 4.5, 6.1, 7.2], "r²SCAN+rVV10": [0.07, 0.92, 4.7, 6.2, 7.3], "optB88-vdW": [0.25, 1.0, 3.9, 5.5, 6.7], "RPBE": [0.23, 0.98, 4.1, 5.7, 6.9], "bonds_at_the_saddle": "C–H 1.48 Å", "log10_prefactor": 14.3}, {"step": "CHCHCCHCC* → CCHCC* + C2H2*", "rev-vdW-DF2": [0.06, 1.3, -0.1, 2.2, 3.9], "r²SCAN+rVV10": [0.03, 1.33, -0.4, 2.0, 3.6], "optB88-vdW": [0.06, 1.31, -0.2, 2.1, 3.8], "RPBE": [0.02, 1.31, -0.2, 2.1, 3.8], "bonds_at_the_saddle": "C–C 2.07 Å", "log10_prefactor": 13.6}, {"step": "C2H2* → CHC* + H*", "rev-vdW-DF2": [0.21, 0.94, 4.5, 6.1, 7.2], "r²SCAN+rVV10": [0.11, 0.92, 4.7, 6.2, 7.3], "optB88-vdW": [0.27, 1.0, 3.9, 5.6, 6.8], "RPBE": [0.26, 0.98, 4.1, 5.7, 6.9], "bonds_at_the_saddle": "C–H 1.47 Å", "log10_prefactor": 14.3}, {"step": "2 CHC* → CHCCHC*", "times": "1/2", "rev-vdW-DF2": [0.23, 1.59, -4.1, -1.1, 1.0], "r²SCAN+rVV10": [0.32, 1.7, -5.3, -2.1, 0.1], "optB88-vdW": [0.22, 1.63, -4.5, -1.5, 0.7], "RPBE": [0.25, 1.61, -4.2, -1.2, 0.9], "bonds_at_the_saddle": "C–C 1.84 Å", "log10_prefactor": 12.9}, {"step": "CHCCHC* → CCHCC* + H*", "times": "1/2", "rev-vdW-DF2": [0.35, 1.05, 3.3, 5.0, 6.3], "r²SCAN+rVV10": [0.25, 1.02, 3.5, 5.3, 6.5], "optB88-vdW": [0.39, 1.09, 2.9, 4.7, 6.0], "RPBE": [0.42, 1.11, 2.6, 4.5, 5.8], "bonds_at_the_saddle": "C–H 1.51 Å", "log10_prefactor": 14.2}, {"step": "2 H* → H2*, with no saddle by assumption", "times": "15/4", "note": "Many starts of H2* fell apart as they relaxed on the learned potential PET-MAD, so the simulation lets it split and rejoin with no saddle, beside any path that has one. DFT didn't test that.", "reaction_energy_eV": {"rev-vdW-DF2": 1.24, "r²SCAN+rVV10": 1.51, "optB88-vdW": 1.13, "RPBE": 1.04}}, {"step": "H2* → H2(g)", "times": "15/4", "rev-vdW-DF2": [0.05, 0.05, 11.7, 11.6, 11.6], "r²SCAN+rVV10": [0.07, 0.07, 11.5, 11.5, 11.4], "optB88-vdW": [0.06, 0.06, 11.5, 11.5, 11.5], "RPBE": [-0.03, 0.0, 12.6, 12.3, 12.2], "log10_prefactor": 12.1}, {"step": "Ir* → Ir(s)", "reaction_energy_eV": {"rev-vdW-DF2": -0.85, "r²SCAN+rVV10": -0.91, "optB88-vdW": -0.74, "RPBE": -0.7}}]}, {"dose": "N2H4", "sum": "3/2 CCHCC* + 9/4 N2H4(g) → 9/2 HCN(g) + 3/2 CH4(g)", "steps": [{"step": "N2H4(g) → N2H4*", "times": "9/4", "rev-vdW-DF2": [-1.96, 0.0, 5.2, 5.1, 5.1], "r²SCAN+rVV10": [-2.23, 0.0, 5.2, 5.1, 5.1], "optB88-vdW": [-1.9, 0.0, 5.2, 5.1, 5.1], "RPBE": [-1.03, 0.0, 5.2, 5.1, 5.1]}, {"step": "N2H4* → NH2NH* + H*", "times": "9/4", "rev-vdW-DF2": [-0.38, 0.66, 8.0, 8.9, 9.5], "r²SCAN+rVV10": [-0.48, 0.71, 7.4, 8.4, 9.2], "optB88-vdW": [-0.36, 0.69, 7.7, 8.7, 9.3], "RPBE": [-0.25, 0.7, 7.6, 8.6, 9.3], "bonds_at_the_saddle": "N–H 1.49 Å", "log10_prefactor": 14.7}, {"step": "NH2NH* → NHNH* + H*", "times": "9/4", "rev-vdW-DF2": [-0.85, 0.7, 7.4, 8.4, 9.1], "r²SCAN+rVV10": [-0.95, 0.71, 7.3, 8.4, 9.1], "optB88-vdW": [-0.79, 0.76, 6.8, 7.9, 8.7], "RPBE": [-0.74, 0.8, 6.3, 7.5, 8.4], "bonds_at_the_saddle": "N–H 1.39 Å", "log10_prefactor": 14.6}, {"step": "NHNH* → 2 NH*", "times": "9/4", "rev-vdW-DF2": [-0.54, 0.55, 8.4, 9.3, 9.9], "r²SCAN+rVV10": [-0.63, 0.62, 7.6, 8.6, 9.4], "optB88-vdW": [-0.51, 0.51, 8.8, 9.6, 10.2], "RPBE": [-0.46, 0.55, 8.4, 9.3, 9.9], "bonds_at_the_saddle": "N–N 2.04 Å", "log10_prefactor": 14.1}, {"step": "NH* → H* + N*", "times": "9/2", "rev-vdW-DF2": [0.27, 1.15, 2.8, 4.6, 5.9], "r²SCAN+rVV10": [0.26, 1.22, 2.0, 4.0, 5.4], "optB88-vdW": [0.3, 1.16, 2.7, 4.5, 5.8], "RPBE": [0.26, 1.09, 3.4, 5.1, 6.3], "bonds_at_the_saddle": "N–H 1.43 Å", "log10_prefactor": 14.7}, {"step": "CCHCC* + H* → CHCCHC*", "times": "3/2", "rev-vdW-DF2": [-0.35, 0.7, 5.6, 6.9, 7.8], "r²SCAN+rVV10": [-0.25, 0.77, 4.8, 6.2, 7.3], "optB88-vdW": [-0.39, 0.7, 5.6, 6.9, 7.8], "RPBE": [-0.42, 0.69, 5.7, 7.0, 7.9], "bonds_at_the_saddle": "C–H 1.51 Å", "log10_prefactor": 13.0}, {"step": "CHCCHC* → 2 CHC*", "times": "3/2", "rev-vdW-DF2": [-0.23, 1.36, -0.3, 2.1, 3.9], "r²SCAN+rVV10": [-0.32, 1.38, -0.5, 1.9, 3.7], "optB88-vdW": [-0.22, 1.4, -0.8, 1.7, 3.5], "RPBE": [-0.25, 1.36, -0.3, 2.1, 3.9], "bonds_at_the_saddle": "C–C 1.84 Å", "log10_prefactor": 14.1}, {"step": "CHC* + H* → C2H2*", "times": "3", "rev-vdW-DF2": [-0.21, 0.73, 5.1, 6.5, 7.4], "r²SCAN+rVV10": [-0.11, 0.81, 4.2, 5.8, 6.8], "optB88-vdW": [-0.27, 0.73, 5.1, 6.5, 7.4], "RPBE": [-0.26, 0.72, 5.2, 6.6, 7.5], "bonds_at_the_saddle": "C–H 1.47 Å", "log10_prefactor": 12.9}, {"step": "C2H2* → 2 CH*", "times": "3", "rev-vdW-DF2": [-0.46, 1.28, 0.3, 2.6, 4.2], "r²SCAN+rVV10": [-0.61, 1.28, 0.4, 2.7, 4.3], "optB88-vdW": [-0.34, 1.27, 0.4, 2.7, 4.3], "RPBE": [-0.44, 1.28, 0.3, 2.6, 4.2], "bonds_at_the_saddle": "C–C 2.02 Å", "log10_prefactor": 13.9}, {"step": "CH* → C* + H*", "times": "9/2", "rev-vdW-DF2": [0.09, 1.03, 3.5, 5.2, 6.5], "r²SCAN+rVV10": [0.01, 1.06, 3.3, 5.0, 6.3], "optB88-vdW": [0.13, 1.09, 2.9, 4.8, 6.1], "RPBE": [0.14, 1.08, 3.0, 4.8, 6.1], "bonds_at_the_saddle": "C–H 1.46 Å", "log10_prefactor": 14.3}, {"step": "CH* + H* → CH2*", "times": "3/2", "rev-vdW-DF2": [0.81, 1.09, 1.9, 3.9, 5.3], "r²SCAN+rVV10": [0.95, 1.15, 1.2, 3.3, 4.8], "optB88-vdW": [0.68, 1.08, 1.9, 3.9, 5.3], "RPBE": [0.71, 1.07, 2.0, 4.0, 5.4], "bonds_at_the_saddle": "C–H 1.45 Å", "log10_prefactor": 13.4}, {"step": "CH2* + H* → CH3*", "times": "3/2", "rev-vdW-DF2": [0.41, 0.53, 7.2, 8.3, 9.0], "r²SCAN+rVV10": [0.46, 0.58, 6.7, 7.9, 8.7], "optB88-vdW": [0.39, 0.54, 7.2, 8.2, 9.0], "RPBE": [0.36, 0.51, 7.5, 8.5, 9.2], "bonds_at_the_saddle": "C–H 1.55 Å", "log10_prefactor": 12.9}, {"step": "CH3* + H* → CH4*", "times": "3/2", "rev-vdW-DF2": [0.41, 0.77, 5.6, 7.1, 8.2], "r²SCAN+rVV10": [0.62, 0.89, 4.2, 6.0, 7.3], "optB88-vdW": [0.26, 0.72, 6.0, 7.5, 8.5], "RPBE": [-0.02, 0.63, 7.0, 8.3, 9.3], "bonds_at_the_saddle": "C–H 1.43 Å", "log10_prefactor": 13.8}, {"step": "CH4* → CH4(g)", "times": "3/2", "rev-vdW-DF2": [0.14, 0.14, 11.2, 11.3, 11.3], "r²SCAN+rVV10": [0.2, 0.2, 10.6, 10.8, 10.9], "optB88-vdW": [0.18, 0.18, 10.8, 11.0, 11.1], "RPBE": [-0.11, 0.0, 13.0, 13.1, 13.1], "log10_prefactor": 12.6}, {"step": "C* + N* → CN*", "times": "9/2", "rev-vdW-DF2": [0.03, 1.57, -4.4, -1.4, 0.6], "r²SCAN+rVV10": [0.06, 1.68, -5.6, -2.4, -0.2], "optB88-vdW": [-0.06, 1.44, -2.9, -0.2, 1.7], "RPBE": [0.01, 1.53, -3.9, -1.0, 1.0], "bonds_at_the_saddle": "C–N 2.01 Å", "log10_prefactor": 12.4}, {"step": "CN* + H* → HCN*", "times": "9/2", "rev-vdW-DF2": [0.0, 0.71, 5.2, 6.6, 7.5], "r²SCAN+rVV10": [0.14, 0.79, 4.3, 5.8, 6.9], "optB88-vdW": [-0.03, 0.71, 5.2, 6.5, 7.5], "RPBE": [-0.03, 0.72, 5.2, 6.5, 7.5], "bonds_at_the_saddle": "C–H 1.44 Å", "log10_prefactor": 12.8}, {"step": "HCN* → HCN(g)", "times": "9/2", "rev-vdW-DF2": [2.28, 2.28, -6.6, -2.4, 0.5], "r²SCAN+rVV10": [2.52, 2.52, -9.1, -4.5, -1.3], "optB88-vdW": [2.14, 2.14, -5.0, -1.2, 1.6], "RPBE": [1.49, 1.49, 1.9, 4.6, 6.4], "log10_prefactor": 17.6}]}]}, "competing_reactions": {"fastest_steps_of_each_reactant_and_ligand": {"Ir(MeCp)(chd)*": [{"step": "Ir(MeCp)(chd)* → Ir(cyclo[CH2CHCHCHCHCH])(MeCp)* + H*", "values": "as above"}, {"step": "Ir(MeCp)(chd)* → Ir(chd)* + (MeCp)*", "rev-vdW-DF2": [-1.13, 0.67, 6.4, 7.7, 8.5], "r²SCAN+rVV10": [-1.21, 0.65, 6.6, 7.8, 8.7], "optB88-vdW": [-1.16, 0.59, 7.3, 8.4, 9.2], "RPBE": [-1.43, 0.43, 8.9, 9.7, 10.3], "bonds_at_the_saddle": "Ir–C 3.27 Å", "log10_prefactor": 13.5}, {"step": "Ir(MeCp)(chd)* → Ir(cyclo[C(CH2)CHCHCHCH])(chd)* + H*", "rev-vdW-DF2": [-1.39, 0.78, 5.8, 7.0, 7.9], "r²SCAN+rVV10": [-1.63, 0.74, 6.2, 7.4, 8.2], "optB88-vdW": [-1.29, 0.86, 5.0, 6.3, 7.3], "RPBE": [-0.93, 0.91, 4.4, 5.9, 6.9], "bonds_at_the_saddle": "C–H 1.37 Å", "log10_prefactor": 13.9}, {"step": "Ir(MeCp)(chd)* → Ir(MeCp)(chd)(g)", "rev-vdW-DF2": [4.62, 4.62, -29.2, -20.7, -14.7], "r²SCAN+rVV10": [5.21, 5.21, -35.6, -26.0, -19.2], "optB88-vdW": [4.53, 4.53, -28.2, -19.9, -14.1], "RPBE": [1.92, 1.92, -0.5, 3.0, 5.4], "log10_prefactor": 19.9}], "N2H4*": [{"step": "N2H4* → 2 NH2*", "rev-vdW-DF2": [-2.11, 0.26, 11.2, 11.6, 11.8], "r²SCAN+rVV10": [-2.27, 0.35, 10.2, 10.8, 11.2], "optB88-vdW": [-2.13, 0.22, 11.6, 11.9, 12.2], "RPBE": [-2.05, 0.23, 11.5, 11.9, 12.1], "bonds_at_the_saddle": "N–N 1.86 Å", "log10_prefactor": 13.9}, {"step": "N2H4* → NH2NH* + H*", "values": "as above"}, {"step": "N2H4* → N2H4(g)", "rev-vdW-DF2": [1.96, 1.96, -2.6, 0.9, 3.3], "r²SCAN+rVV10": [2.23, 2.23, -5.4, -1.4, 1.3], "optB88-vdW": [1.9, 1.9, -2.0, 1.4, 3.7], "RPBE": [1.03, 1.03, 7.3, 9.0, 10.2], "log10_prefactor": 18.1}], "(MeCp)*": [{"step": "(MeCp)* → cyclo[C(CH2)CHCHCHCH]* + H*", "rev-vdW-DF2": [-0.45, 0.55, 7.6, 8.5, 9.1], "r²SCAN+rVV10": [-0.57, 0.52, 8.0, 8.8, 9.3], "optB88-vdW": [-0.39, 0.62, 6.8, 7.8, 8.5], "RPBE": [-0.3, 0.67, 6.3, 7.4, 8.2], "bonds_at_the_saddle": "C–H 1.31 Å", "log10_prefactor": 13.3}], "chd*": [{"step": "chd* → cyclo[CH2CHCHCHCHCH]* + H*", "rev-vdW-DF2": [-0.93, 0.12, 12.5, 12.6, 12.6], "r²SCAN+rVV10": [-1.1, 0.04, 13.0, 13.1, 13.1], "optB88-vdW": [-0.86, 0.19, 11.8, 12.0, 12.1], "RPBE": [-0.76, 0.24, 11.3, 11.6, 11.8], "bonds_at_the_saddle": "C–H 1.39 Å", "log10_prefactor": 13.7}, {"step": "chd* → chd(g)", "rev-vdW-DF2": [2.98, 2.98, -13.1, -7.6, -3.8], "r²SCAN+rVV10": [3.4, 3.4, -17.4, -11.2, -6.8], "optB88-vdW": [2.84, 2.84, -11.6, -6.3, -2.7], "RPBE": [1.36, 1.36, 4.2, 6.7, 8.4], "log10_prefactor": 18.7}]}, "the_precursor_alone": {"about": "One dose and purge of the precursor on the clean face at 400 °C, in rev-vdW-DF2's simulation.", "gases_given_off_less_taken_up_per_nm2": {"H2(g)": 11, "Ir(MeCp)(chd)(g)": -2.8, "C6H6(g)": 2.7, "cyclo[C(CH2)CHCHCHCH](g)": 0.07}, "left_on_each_nm2": {"CCHCC*": 3.9, "CCCHCHCC*": 0.22}, "one_of_its_routes": "Ir(MeCp)(chd)(g) → Ir(s) + C6H6(g) + 3/2 CCHCC* + 15/4 H2(g)", "steps": [{"step": "Ir(MeCp)(chd)(g) → Ir(MeCp)(chd)*", "values": "as above"}, {"step": "Ir(MeCp)(chd)* → Ir(cyclo[CH2CHCHCHCHCH])(MeCp)* + H*", "values": "as above"}, {"step": "Ir(cyclo[CH2CHCHCHCHCH])(MeCp)* → Ir(MeCp)* + cyclo[CH2CHCHCHCHCH]*", "values": "as above"}, {"step": "Ir(MeCp)* → Ir(cyclo[C(CH2)CHCHCHCH])* + H*", "values": "as above"}, {"step": "Ir(cyclo[C(CH2)CHCHCHCH])* → Ir* + cyclo[C(CH2)CHCHCHCH]*", "values": "as above"}, {"step": "cyclo[CH2CHCHCHCHCH]* → C6H6* + H*", "values": "as above"}, {"step": "cyclo[C(CH2)CHCHCHCH]* → cyclo[C(CH)CHCHCHCH]* + H*", "values": "as above"}, {"step": "C6H6* → C6H6(g)", "values": "as above"}, {"step": "cyclo[C(CH)CHCHCHCH]* → CHCHCHCHCCH*", "values": "as above"}, {"step": "CHCHCHCHCCH* → CHCHCCHCCH* + H*", "values": "as above"}, {"step": "CHCHCCHCCH* → CHCHCCHCC* + H*", "values": "as above"}, {"step": "CHCHCCHCC* → CCHCC* + C2H2*", "values": "as above"}, {"step": "C2H2* → CHC* + H*", "values": "as above"}, {"step": "CHC* → C2* + H*", "times": "1/2", "rev-vdW-DF2": [0.73, 1.34, 0.0, 2.3, 3.9], "r²SCAN+rVV10": [0.7, 1.37, -0.4, 2.0, 3.7], "optB88-vdW": [0.73, 1.35, -0.1, 2.2, 3.9], "RPBE": [0.8, 1.4, -0.7, 1.7, 3.4], "bonds_at_the_saddle": "C–H 1.58 Å", "log10_prefactor": 14.1}, {"step": "CHC* + C2* → CCHCC*", "times": "1/2", "rev-vdW-DF2": [-0.15, 1.32, -1.1, 1.3, 3.0], "r²SCAN+rVV10": [-0.13, 1.36, -1.7, 0.9, 2.7], "optB88-vdW": [-0.12, 1.32, -1.2, 1.3, 3.0], "RPBE": [-0.13, 1.35, -1.6, 1.0, 2.8], "bonds_at_the_saddle": "C–C 2.11 Å", "log10_prefactor": 12.9}, {"step": "2 H* → H2*, with no saddle by assumption", "times": "15/4", "values": "as above"}, {"step": "H2* → H2(g)", "times": "15/4", "values": "as above"}, {"step": "Ir* → Ir(s)", "values": "as above"}]}, "by_thermodynamics": {"about": "Each reactant's most favourable overall reaction by itself or with the film, whatever its rate, among the calculated solids and this network's gases, by rev-vdW-DF2's free energy at 300 °C.", "Ir(MeCp)(chd)": {"reaction": "Ir(MeCp)(chd)(g) → Ir(s) + 33/4 C(s) + 15/4 CH4(g)", "electronic energy, and free energy at 200, 300 and 400 °C with each gas at 1 bar, in eV": {"rev-vdW-DF2": [-5.45, -7.22, -7.55, -7.87], "r²SCAN+rVV10": [-5.63, -7.41, -7.73, -8.05], "optB88-vdW": [-5.64, -7.41, -7.74, -8.06], "RPBE": [-4.45, -6.23, -6.56, -6.87]}, "agreement": "The functionals agree on the sign at 300 °C, where they differ by up to 1.18 eV, or 16% of its mean size."}, "N2H4": {"reaction": "N2H4(g) → 2 H2(g) + N2(g)", "electronic energy, and free energy at 200, 300 and 400 °C with each gas at 1 bar, in eV": {"rev-vdW-DF2": [-0.21, -1.88, -2.13, -2.38], "r²SCAN+rVV10": [-0.06, -1.73, -1.98, -2.23], "optB88-vdW": [-0.34, -2.0, -2.25, -2.51], "RPBE": [-0.4, -2.07, -2.32, -2.57]}, "agreement": "The functionals agree on the sign at 300 °C, where they differ by up to 0.34 eV, or 16% of its mean size."}}, "decomposition_in_the_gas": {"method": "Single points in Gaussian bases in our DFT code, on PBE0-D3(BJ) structures, for the single steps that a search with the learned potential OrbMol-v2 found likeliest. Saddles have transition-state theory's rates, and bonds that break without one a ceiling, from rejoining at every collision. The rates are for 10 Pa of the vapour in 100 Pa of N2, and are forward ones alone, so less is lost where the products rejoin. Surfaces, chains and routes of several steps aren't counted, and can be far faster. Against 5 measured rates of silanes' and aluminium alkyls' eliminations at high pressure, the rates were off by a mean factor of 18.1 in ωB97M-V, 19.8 in PBE0-D3(BJ) and 86.0 in r²SCAN-D4. As free-energy barriers, in ωB97M-V, 8 differences between them of over 0.2 eV (0.68 on average) were 29% off, and 100% had the right sign. So ωB97M-V missed our pass mark (tenfold, with differences under 50% off and 85% right in sign). No transition metal's rate was checked, nor the slowing at low pressure. These rates aren't in the simulation.", "Ir(MeCp)(chd)": {"fastest_at_400_°C": "Ir(MeCp)(chd) → IrH(chd) + cyclo[C(CH2)CHCHCHCH]", "doubts": ["A cyclic diene can pass its hydrogens to the metal and on to another ligand, or lose them as H2, in several steps, which the total lacks."], "log10 of a ceiling on the calculated channels' forward rate per second at 200, 300 and 400 °C": {"ωB97M-V": [-22.2, -14.9, -9.7], "PBE0-D3(BJ)": [-22.1, -14.8, -9.7], "r²SCAN-D4": [-19.7, -12.8, -7.9], "ωB97M(2)": [-24.3, -16.7, -11.3], "CCSD(T)": [-21.0, -13.8, -8.8]}}, "N2H4": {"fastest_at_400_°C": "N2H4 → 2 NH2", "doubts": ["The total lacks N2H4 → NHNH + H2, which has no rate but may be faster."], "log10 of a ceiling on the calculated channels' forward rate per second at 200, 300 and 400 °C": {"ωB97M-V": [-16.7, -11.6, -8.0], "PBE0-D3(BJ)": [-16.1, -11.1, -7.6], "r²SCAN-D4": [-13.5, -9.0, -5.9], "ωB97M(2)": [-16.8, -11.7, -8.1], "CCSD(T)": [-15.6, -10.7, -7.3]}}}}, "simulated_growth": {"about": "Simulated every 25 °C. Growth is the metal's atoms a nm² in the last cycle, and counts from 0.15. It's unlimited, as in chemical vapour deposition, if it's over 30 or if a dose of the precursor by itself still deposits over a quarter as much after 200 to 1,900 s of it, on the shared steps, which lack any traps or routes that this cycle's add. That deposit may then still be changing, by tenfold or more. What one reactant deposits otherwise is named at about that share, and etching is a net loss of the metal. Such rates assume an endless supply of gas. Self-limited growth needn't be saturated, since the cycle may clear the residues that stop a reactant by itself. A window is where growth is self-limited, the metal's share of the deposit is within 9 at.% of the film's, the precursor doesn't go on depositing with its residues, and no foreign solid is named. One is named only if it's favoured at the end of every dose (in unlimited growth, of the precursor's), among the elements and the incomplete set of compounds, nearly all binary, that were calculated. The face also has to hold over one atom a nm² of each of its foreign elements, even if only in whole ligands, so a solid may be favoured within a window too. Of several, the one that gains most for each of its atoms is named, though another may be more stable. Where the cycles swing, and no solid passes that test in all of them, one that passes it in over half of them is named. Wherever growth passed those tests as self-limited, up to five cycles were also run with the precursor's dose 100 times as long, and likewise with that of any co-reactant with Al or Zn. The precursor's part of a deposit is its metal, and that co-reactant's is all the rest. Unless that part was then under 4.5 atoms a nm², or under 7.5 times the usual growth, whole runs followed with the dose 10 and 100 times as long, and one that swings gives its mean. A rise from one length to the next is steep if each usual dose's length adds over 0.15 atoms a nm², and over a quarter of the usual growth. Growth doesn't count as self-limited where that part passes 45 atoms a nm² (80 for the precursor on a metal, with a co-reactant of Si or B, or with one of Al or Zn where the precursor alone deposits under 0.15) with or after a steep rise, even if it then levels off. Where the hundredfold dose gave under 45, but over 13.5 and over 22.5 times the usual growth, a dose 1,000 times as long was run too, which counts only if its own rise is steep. All those runs start from the clean face, which a longer dose can poison sooner, so a rise can be missed. The amounts are given up to 400 °C, and not for the further runs. All four functionals put every checked deposition from a halide, a carbonyl or RuO4 too far uphill, by about half of its enthalpy's mean size, so a lack of growth, or etching, may be false even where they agree.", "doubt": "As the precursor lands, a ligand already lets go of much of its hold on the metal, so its binding includes that, and its first barriers aren't those of the whole molecule. Whether a search finds such a form is partly chance, and can make similar precursors' binding differ by over 2 eV. The precursor's carbon has no sink in the model's main runs, so any that stays shuts the face, and limits the growth by assumption. A lack of deposition by the precursor alone, or a window's upper end, is therefore no sign that it's stable. In the other limit, if its carbon can also become graphite with no barrier, which may be too easy, the precursor alone first goes on depositing at 325 °C in rev-vdW-DF2. Only bare C atoms and chains become graphite, so any other fragments can jam the face, and delay that by over 100 K. At 175 and 325 to 350 °C in optB88-vdW; 325 °C in RPBE the cycles don't settle, but swing, and their mean is given. Such swings need the model's uniform layer, and may not be real. Whether rev-vdW-DF2 has a window rests on which adsorbates are assumed to crowd each other.", "rev-vdW-DF2": {"outcomes": {"50 to 275 °C": "no growth of Ir, with solid C favoured", "300 °C": "self-limited growth, with solid C favoured", "325 to 650 °C": "self-limited growth"}, "°C": [100, 150, 200, 250, 300, 350, 400], "Ir in a cycle": [0, 0, 0.044, 0.036, 0.25, 1.9, 2.1], "Ir from the precursor alone, with no sink for its carbon": [0, 0, 0.018, 0, 0, 0, 0], "Ir from the precursor alone, if its residues can form solids, and its carbon graphite, with no barrier": [0, 0, 0.028, 0, 0.027, 4.4, 5.9], "still_changing_in_the_last_cycle": "200 °C", "C left in broken ligands by its first dose": [4.0, 4.1, 7.0, 14, 17, 17, 17], "at_275_°C_where_the_cycles_give_no_growth": {"left_on_each_nm2": {"CCHCC*": 3.0, "CCHCHC*": 0.56, "CCCHCHCC*": 0.48, "CHCCHC*": 0.12}, "most_limiting_step": "cyclo[C(CH2)CHCHCHCH]* → cyclo[C(CH2)CHCHCHCH](g), in the dose and purge of N2H4. Its barrier on the bare face is 4.34 eV. Made ten times faster both ways, it raises the growth a few cycles later from 0.0048 to 0.014, the most of 43 tried that pile up no residue. Over the last 20 of 200 more cycles the mean growth is 0.014 with that haste, and 0.0048 without."}}, "r²SCAN+rVV10": {"outcomes": {"50 to 300 °C": "no growth of Ir, with solid C favoured", "325 °C": "self-limited growth, with solid C favoured", "350 to 650 °C": "self-limited growth"}, "°C": [100, 150, 200, 250, 300, 350, 400], "Ir in a cycle": [0, 0, 0.0088, 0.019, 0.035, 0.49, 2.1], "Ir from the precursor alone, with no sink for its carbon": [0, 0, 0.017, 0, 0, 0, 0], "Ir from the precursor alone, if its residues can form solids, and its carbon graphite, with no barrier": [0, 0, 0.021, 0, 0, 4.1, 4.6], "C left in broken ligands by its first dose": [7.3, 5.0, 4.5, 9.2, 17, 17, 17], "at_300_°C_where_the_cycles_give_no_growth": {"left_on_each_nm2": {"CCHCC*": 1.9, "CCHCHC*": 1.7, "CCCHCHCC*": 0.23, "H*": 0.17}, "most_limiting_step": "CHCCHC* → 2 CHC*, in the dose and purge of N2H4. Its barrier on the bare face is 1.38 eV. Made ten times faster both ways, it raises the growth a few cycles later from 0.034 to 0.18, the most of 45 tried that pile up no residue. Over the last 20 of 200 more cycles the mean growth is 0.15 with that haste, and 0.028 without."}}, "optB88-vdW": {"outcomes": {"50 to 175 °C": "no growth of Ir, with solid C favoured", "200 to 325 °C": "self-limited growth, with solid C favoured", "350 to 625 °C": "self-limited growth", "650 °C": "growth; the deposit rises steeply with a longer dose of Ir(MeCp)(chd), to several layers"}, "°C": [100, 150, 200, 250, 300, 350, 400], "Ir in a cycle": [0.0051, 0.025, 0.22, 0.33, 0.66, 4.1, 4.3], "Ir from the precursor alone, with no sink for its carbon": [0, 0, 0.018, 0, 0, 0, 0], "Ir from the precursor alone, if its residues can form solids, and its carbon graphite, with no barrier": [0, 0, 0.026, 0.028, 7.0, 6.9, 12], "still_changing_in_the_last_cycle": "200 °C", "where_the_layer_swings_from_cycle_to_cycle_so_that_the_last_ones'_mean_is_given": "175 and 325 to 350 °C", "C left in broken ligands by its first dose": [0.49, 1.3, 2.1, 15, 17, 17, 17], "at_175_°C_where_the_cycles_give_no_growth": {"left_on_each_nm2": {"CHCHCCHCC*": 1.2, "Ir(MeCp)*": 1.2, "Ir(cyclo[C(CH2)CHCHCHCH])*": 0.2, "CHCHCCHCCH*": 0.12}}}, "RPBE": {"outcomes": {"50 to 275 °C": "no growth of Ir, with solid C favoured", "300 °C": "self-limited growth, with solid C favoured", "325 to 650 °C": "self-limited growth"}, "°C": [100, 150, 200, 250, 300, 350, 400], "Ir in a cycle": [0, 0, 0.0076, 0.017, 0.33, 1.6, 1.5], "Ir from the precursor alone, with no sink for its carbon": [0, 0, 0.014, 0.011, 0, 0, 0], "Ir from the precursor alone, if its residues can form solids, and its carbon graphite, with no barrier": [0, 0, 0.021, 0.091, 2.8, 10, 84], "where_the_layer_swings_from_cycle_to_cycle_so_that_the_last_ones'_mean_is_given": "325 °C", "C left in broken ligands by its first dose": [8.3, 8.3, 8.2, 7.9, 9.0, 9.5, 8.4], "at_275_°C_where_the_cycles_give_no_growth": {"left_on_each_nm2": {"C*": 6.4}, "most_limiting_step": "C* + N* → CN*, in the dose and purge of N2H4. Its barrier on the bare face is 1.53 eV. Made ten times faster both ways, it raises the growth a few cycles later from 0.078 to 0.68, the most of 42 tried that pile up no residue. Over the last 20 of 200 more cycles the mean growth is 0.68 with that haste, and 0.078 without."}}, "rev-vdW-DF2, if every adsorbate crowds every other": {"50 to 400 °C": "no growth of Ir, with solid C favoured", "425 to 475 °C": "self-limited growth, with solid C favoured", "500 to 650 °C": "self-limited growth"}}, "one_simulated_cycle": {"about": "Cycle 15 of rev-vdW-DF2's simulation at 375 °C, on each nm². Only the largest amounts are given.", "doses": [{"dose": "Ir(MeCp)(chd)", "gases_given_off_less_taken_up": {"H2(g)": 7.0, "Ir(MeCp)(chd)(g)": -2.0, "C6H6(g)": 1.9, "cyclo[C(CH2)CHCHCHCH](g)": 0.072}, "left_after_its_purge": {"CCHCC*": 2.3, "C*": 1.8, "CCCHCHCC*": 0.53}}, {"dose": "N2H4", "gases_given_off_less_taken_up": {"N2H4(g)": -18000000, "H2(g)": 16000000, "NH3(g)": 14000000, "N2(g)": 11000000, "HCN(g)": 6.7, "CH4(g)": 3.1, "C2H4(g)": 0.79}, "left_after_its_purge": {"C*": 2.9}}]}, "simulated_window_up_to_400_°C": {"rev-vdW-DF2": "325 to 400 °C", "r²SCAN+rVV10": "350 to 400 °C", "optB88-vdW": "350 to 400 °C", "RPBE": "325 to 400 °C", "agreement": "All have one, and share 350 to 400 °C.", "rev-vdW-DF2, if every adsorbate crowds every other": "none", "rev-vdW-DF2, if the steps whose tops weren't found have no barrier": "325 to 400 °C", "what the precursor's own deposition leaves of each window if its carbon can also become graphite with no barrier": {"rev-vdW-DF2": "none", "r²SCAN+rVV10": "none", "optB88-vdW": "none", "RPBE": "none"}, "caveat": "Within rev-vdW-DF2's window, a long dose of the precursor by itself favours solid C. It might go on decomposing on that solid, which the model can't show, so a real window may end far lower.", "solids_within_a_cycle": "At 375 °C rev-vdW-DF2 favours solid C after Ir(MeCp)(chd), by 0.95 eV an atom. The model keeps such atoms on top, for another dose to remove, so a real film may be less pure, or that solid.", "self-limited growth, without the window's other conditions": {"rev-vdW-DF2": "300 to 400 °C", "r²SCAN+rVV10": "325 to 400 °C", "optB88-vdW": "200 to 400 °C", "RPBE": "300 to 400 °C"}}}